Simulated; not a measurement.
{"subject": "Diffusion of one Ag adatom at a close-packed step of Ta(110)", "series": ["Adatoms at a close-packed step of Ta(110), in which the adatom changes", "Ag adatoms at a close-packed step of metals' bcc (110) faces, in which the substrate's metal changes"], "substrate": "The cell has Ta₈₀ and one adatom, in 11.37 × 12.28 Å at 90°, and is 25.1 Å high. It was cut from the bcc crystal (a = 3.281 Å in PBEsol), with close-packed rows along x, and its lowest 40 atoms are held. The slab is the vicinal (5 4 1) face, whose straight steps have no kinks and lie only four or five rows apart. The clean slab was relaxed in each semilocal method, also from one random shake, which found nothing lower by over 0.02 eV. No other reconstruction was tried, whatever the real face does.", "method": {"PBEsol": "Plane-wave PAW in the DFT code, with a cutoff of 420 eV (the middle of a smooth one), 3 × 3 k-points centred on Γ, Gaussian smearing of 0.15 eV extrapolated to zero, and a dipole correction. Sites and saddles were run without spin, unless a test of each found a lower magnetic state. Each site and saddle is converged to 0.03 eV/Å on DFT's own forces, and each saddle's DFT curvature along its path is negative or nearly zero, unless a doubt says otherwise. Forces had an SCF tolerance of 1e-6 eV an atom, which is looser than the default. Each energy had the default, and the program's search for lower electronic states. In a magnetic slab that search keeps the order of the slab's moments.", "r²SCAN+rVV10": "Converged in the same way at its own lattice constant (+0.4%), with a cutoff of 450 eV. Its points began at PBEsol's, and it had no search of its own for other sites or paths.", "RPBE": "Converged in the same way at its own lattice constant (+1.8%), with a cutoff of 420 eV. Its points began at PBEsol's, and it had no search of its own for other sites or paths.", "search": "The learned potential PET-MAD-S v1.6.0 and then PET-OMAD-S v1.0.0, corrected to this case's 46 PBEsol points, proposed the structures. From 26 unlike places it found 5 sites and traced 7 paths between sites, and 3 exchanges with one surface atom, of which DFT followed the lowest if it came within about 0.6 eV of the hops. Every energy here is DFT's, but which sites a saddle joins, and the stability of each point in other directions, rest on that corrected potential. An exchange that DFT didn't follow can still end far below the adatom's lowest site.", "left_out": "The energies have no zero-point or thermal part, and no spin–orbit coupling. The cell is neutral, and the surface has no defects but those named."}, "known_errors": ["Against 5 measured barriers along steps, r²SCAN+rVV10's median error is 35% (0.27 eV), and against 10 measured Ehrlich–Schwoebel barriers it is 0.15 eV (120% of their mean size), with 0.68 eV the worst. PBEsol's are 39% and 136%, and RPBE's 30% and 98%. Always guessing the median measured value would err by 18% and 0.05 eV (44%), so both miss our marks. It was noticed afterwards that one measured descent probably counts from a trap at the step's brink. Counted so, r²SCAN+rVV10's median error falls to 0.10 eV (85%), which still misses. Real steps have kinks, at which descent can be easier. On flat faces, mostly of metals, r²SCAN+rVV10's barriers have a median error of 26% against 87 measurements, which misses our mark of 20%.", "Against 26 measured adsorption energies of metal atoms, nearly all on metals, r²SCAN+rVV10's median error is 26% (0.53 eV; always guessing the measured median gives 15%), and it binds too strongly in 21. That misses our mark of 10%.", "A harder search from other starts, begun on another potential, was made for 7 random cases of this sort (1 slower one had not ended, and may do worse). It changed none of 27 barriers by over 0.03 eV, and 1 more had a value in only one of the searches. Rearranged structures are only met by chance, and it met one over 0.1 eV below the usual search's lowest in none of those cases.", "In 4 random cases at steps, one more layer with a finer k-mesh and more vacuum changed barriers by a mean of 0.02 eV (4% of their mean size) and at most 0.05 eV, and adsorption energies by a mean of 0.01 eV (1% or less of their mean size) and at most 0.01 eV. It changed one case's Ehrlich–Schwoebel barriers by more, from +0.09 to -0.06 eV by a hop, and from -0.07 to -0.16 by exchange. Wider terraces weren't tried. "], "meanings": "An adsorption energy is from the clean slab and the free atom, and is negative where the atom binds. The terrace's hop runs along the step, between the first and second rows behind the edge's own. A barrier for descending counts from the lowest site at the brink, or from the terrace's if the brink has none. An Ehrlich–Schwoebel barrier is the descent's saddle less that of the terrace's hop. In an exchange the adatom takes the place of an atom of the edge, and pushes it out to the step's foot. Exchange on the terrace and along the foot isn't covered, though on some (100) faces it is the terrace's easier move.", "doubts": ["Some of these results are doubtful; see the notes after them."], "energies_eV": {"barrier for hopping on the terrace": {"PBEsol": 0.31, "r²SCAN+rVV10": 0.299, "RPBE": 0.246}, "barrier for hopping along the step's foot": {"PBEsol": 0.303, "r²SCAN+rVV10": 0.313, "RPBE": 0.235}, "barrier for descending by a hop": {"PBEsol": 0.514, "r²SCAN+rVV10": 0.553, "RPBE": 0.364}, "Ehrlich–Schwoebel barrier, by a hop": {"PBEsol": 0.399, "r²SCAN+rVV10": 0.441, "RPBE": 0.284}, "energy at the step's foot, from the terrace": {"PBEsol": -0.287, "r²SCAN+rVV10": -0.279, "RPBE": -0.129}, "adsorption energy at the step's foot": {"PBEsol": -3.629, "r²SCAN+rVV10": -3.703, "RPBE": -2.699}}, "agreement_between_methods": ["The barrier for hopping along the step's foot spans 0.078 eV among these 3 methods, or 27% of their mean size.", "The adsorption energy at the step's foot spans 1.004 eV among these 3 methods, or 30% of their mean size.", "They agree on the sign of each energy that more than one of them gives."], "rates_per_second": {"about": "At 25, 100, 250 and 400 °C, for crossing one copy of that saddle from the site that its barrier counts from, by transition-state theory with no tunnelling or recrossing. Every method takes PBEsol's prefactors, which treat the adatom alone, on a held slab, as a quantum harmonic oscillator. The prefactors haven't been checked against measurements, and an error of 0.1 eV in a barrier changes a rate 49-fold at 25 °C and 5.6-fold at 400 °C.", "hopping on the terrace": {"prefactor": "1.1e12, 1.1e12, 1.1e12, 1.1e12 (from vibrations of 1.0, 2.5 and 3.9 THz at the site, and 2.3 and 4.0 THz across the saddle)", "PBEsol": "6.2e6, 7.1e7, 1.1e9, 5.2e9", "r²SCAN+rVV10": "9.6e6, 9.9e7, 1.4e9, 6.3e9", "RPBE": "7.5e7, 5.2e8, 4.6e9, 1.6e10", "fastest_over_slowest": "12, 7.3, 4.1, 3"}, "hopping along the step's foot": {"prefactor": "1.7e12, 1.7e12, 1.7e12, 1.7e12 (from vibrations of 1.7, 2.5 and 3.8 THz at the site, and 2.6 and 3.8 THz across the saddle)", "PBEsol": "1.3e7, 1.3e8, 2.0e9, 8.9e9", "r²SCAN+rVV10": "8.5e6, 9.8e7, 1.6e9, 7.5e9", "RPBE": "1.8e8, 1.1e9, 9.0e9, 2.9e10", "fastest_over_slowest": "21, 11, 5.6, 3.8"}, "descending by a hop": {"prefactor": "1.2e12, 1.2e12, 1.2e12, 1.2e12 (from vibrations of 1.0, 2.4 and 3.9 THz at the site, and 2.1 and 3.8 THz across the saddle)", "PBEsol": "2.4e3, 1.3e5, 1.3e7, 1.7e8", "r²SCAN+rVV10": "5.3e2, 4.0e4, 5.5e6, 8.5e7", "RPBE": "8.2e5, 1.4e7, 3.6e8, 2.2e9", "fastest_over_slowest": "1.6e3, 3.6e2, 66, 26"}}, "sites_and_saddles_in_PBEsol": {"terrace site": {"nearest_neighbours_A": "1 Ta at 2.73, 1 Ta at 2.74, 1 Ta at 3.05, 1 Ta at 3.10", "distance_beyond_the_edge's_row_A": -3.9, "height_over_the_edge's_row_A": 2.2, "most_displaced_atom_of_the_slab": "Ta, by 0.08 Å", "adatom's_Bader_charge_e": -0.41, "adatom's_Hirshfeld_moment_muB": 0.0, "change_in_the_work_function_eV": -0.2, "atoms_around_the_adatom_A": "Ag 0.00 0.00 0.00; Ta 1.05 0.97 -2.33; Ta -0.98 -1.79 -1.82; Ta -1.82 0.89 -2.28; Ta 1.87 -1.69 -1.80; Ta 0.04 -0.80 -4.24"}, "saddle on the terrace": {"energy_over_the_terrace_site_eV": 0.31, "nearest_neighbours_A": "1 Ta at 2.69, 1 Ta at 2.70", "distance_beyond_the_edge's_row_A": -3.87, "height_over_the_edge's_row_A": 2.31, "most_displaced_atom_of_the_slab": "Ta, by 0.09 Å", "adatom's_Bader_charge_e": -0.37, "adatom's_Hirshfeld_moment_muB": 0.0, "change_in_the_work_function_eV": -0.21, "adatom's_rough_share_of_the_motion_along_the_path": 0.98, "atoms_around_the_adatom_A": "Ag 0.00 0.00 0.00; Ta -0.46 0.96 -2.47; Ta 0.48 -1.79 -1.96; Ta -2.35 -1.71 -1.89; Ta 2.38 0.91 -2.38; Ta -3.29 0.92 -2.42; Ta 3.31 -1.73 -1.93"}, "site at the brink": {"energy_over_the_terrace_site_eV": 0.195, "nearest_neighbours_A": "1 Ta at 2.73, 1 Ta at 2.75, 1 Ta at 3.04, 1 Ta at 3.10", "distance_beyond_the_edge's_row_A": -1.23, "height_over_the_edge's_row_A": 2.19, "most_displaced_atom_of_the_slab": "Ta, by 0.14 Å", "adatom's_Bader_charge_e": -0.42, "adatom's_Hirshfeld_moment_muB": 0.0, "change_in_the_work_function_eV": -0.14, "atoms_around_the_adatom_A": "Ag 0.00 0.00 0.00; Ta 1.03 0.98 -2.33; Ta -0.83 -1.76 -1.94; Ta -1.83 0.86 -2.28; Ta 2.00 -1.51 -1.83; Ta 0.08 -0.83 -4.27"}, "saddle of the descent by a hop": {"energy_over_the_terrace_site_eV": 0.708, "nearest_neighbours_A": "1 Ta at 2.73, 1 Ta at 2.74", "distance_beyond_the_edge's_row_A": 1.29, "height_over_the_edge's_row_A": 1.99, "most_displaced_atom_of_the_slab": "Ta, by 0.05 Å", "adatom's_Bader_charge_e": -0.36, "adatom's_Hirshfeld_moment_muB": 0.0, "change_in_the_work_function_eV": -0.07, "adatom's_rough_share_of_the_motion_along_the_path": 0.99, "atoms_around_the_adatom_A": "Ag 0.00 0.00 0.00; Ta 1.42 0.89 -2.16; Ta -1.40 0.89 -2.18; Ta 0.38 -0.96 -3.96; Ta 0.38 3.41 -2.61; Ta -2.47 -0.97 -3.97"}, "site at the step's foot": {"energy_over_the_terrace_site_eV": -0.287, "nearest_neighbours_A": "1 Ta at 2.69, 1 Ta at 2.87, 1 Ta at 2.91, 1 Ta at 3.07, 1 Ta at 3.22", "distance_beyond_the_edge's_row_A": 2.69, "height_over_the_edge's_row_A": 0.03, "most_displaced_atom_of_the_slab": "Ta, by 0.11 Å", "adatom's_Bader_charge_e": -0.52, "adatom's_Hirshfeld_moment_muB": 0.0, "change_in_the_work_function_eV": -0.03, "atoms_around_the_adatom_A": "Ag 0.00 0.00 0.00; Ta 0.94 0.80 -2.39; Ta -0.96 -1.95 -1.87; Ta -0.91 2.72 -0.47; Ta -1.96 0.76 -2.24; Ta 1.89 2.55 -0.53; Ta 1.89 -1.86 -1.85"}, "saddle along the step's foot": {"energy_over_the_terrace_site_eV": 0.016, "nearest_neighbours_A": "1 Ta at 2.71, 1 Ta at 2.82, 1 Ta at 2.85", "distance_beyond_the_edge's_row_A": 2.76, "height_over_the_edge's_row_A": 0.18, "most_displaced_atom_of_the_slab": "Ta, by 0.09 Å", "adatom's_Bader_charge_e": -0.43, "adatom's_Hirshfeld_moment_muB": 0.0, "change_in_the_work_function_eV": -0.04, "adatom's_rough_share_of_the_motion_along_the_path": 0.96, "atoms_around_the_adatom_A": "Ag 0.00 0.00 0.00; Ta -0.69 0.84 -2.49; Ta 0.38 -1.88 -2.06; Ta 0.40 2.74 -0.67; Ta 2.18 0.81 -2.40; Ta -2.42 2.61 -0.71; Ta -2.45 -1.82 -2.00"}}, "clean_surface": {"work_function_eV": {"PBEsol": 4.48, "r²SCAN+rVV10": 4.53, "RPBE": 4.24}, "largest_Hirshfeld_moment_of_an_atom_muB": {"PBEsol": 0.0, "r²SCAN+rVV10": 0.38, "RPBE": 0.0}}, "free_atom": {"moment_muB": {"PBEsol": 1.0, "r²SCAN+rVV10": 1.0, "RPBE": 1.0}}, "notes_on_the_results": {"doubts": ["The search in PBEsol ended with a site or path that DFT hadn't converged and that might change a barrier.", "For the terrace site and saddle on the terrace, the program warned in r²SCAN+rVV10 that it couldn't confirm the electronic state as the lowest.", "The clean slab is magnetic in r²SCAN+rVV10 (up to 0.38 μB on an atom), but not in PBEsol and RPBE. That magnetism may be an error of the functional, which its values then carry."]}, "run_times": ["r²SCAN+rVV10 relaxation of a bulk metal in the DFT code (1 atoms): 12 s on 8 vCPUs (AMD EPYC).", "r²SCAN+rVV10 relaxation of a clean slab (80 atoms): 391 s on one H100.", "PBEsol relaxation of a bulk metal in the DFT code (1 atoms): 8 s on 8 vCPUs (AMD EPYC).", "PBEsol relaxation of a clean slab, 2 runs (80 atoms): 20 to 40 s each on one H100.", "search for sites and paths on the learned potential PET-MAD-S v1.6.0 (81 atoms): 387 s on 8 vCPUs (AMD EPYC).", "PBEsol single points that steer the search in the DFT code, 5 runs (81 atoms): 13 to 26 s each on one H100.", "search for sites and paths on the learned potential PET-OMAD-S v1.0.0, corrected to the DFT points so far, 5 runs (81 atoms): 133 to 734 s each on 8 vCPUs (AMD EPYC, Intel Xeon).", "PBEsol points that settle a minimum, and its search for lower states, in the DFT code, 5 runs (81 atoms): 54 to 79 s each on one H100.", "PBEsol points that settle a saddle, and its search for lower states, in the DFT code, 3 runs (81 atoms): 49 to 114 s each on one H100.", "PBEsol single point of a clean slab, with the search for lower states, in the DFT code (80 atoms): 34 s on one H100.", "PBEsol states of a free atom in the DFT code (1 atoms): 9 s on 8 vCPUs (AMD EPYC).", "PBEsol single points for the adatom's vibrations in the DFT code, 6 runs (81 atoms): 27 to 50 s each on one H100.", "r²SCAN+rVV10 single point of a clean slab, with the search for lower states, in the DFT code (80 atoms): 180 s on one H100.", "r²SCAN+rVV10 states of a free atom in the DFT code (1 atoms): 28 s on 8 vCPUs (AMD EPYC).", "r²SCAN+rVV10 points that settle a minimum, and its search for lower states, in the DFT code, 3 runs (81 atoms): 184 to 232 s each on one H100.", "r²SCAN+rVV10 points that settle a saddle, and its search for lower states, in the DFT code, 3 runs (81 atoms): 152 to 262 s each on one H100.", "RPBE relaxation of a bulk metal in the DFT code (1 atoms): 9 s on 8 vCPUs (AMD EPYC).", "RPBE relaxation of a clean slab, 2 runs (80 atoms): 24 to 44 s each on one H100.", "RPBE single point of a clean slab, with the search for lower states, in the DFT code (80 atoms): 39 s on one H100.", "RPBE states of a free atom in the DFT code (1 atoms): 10 s on 8 vCPUs (AMD EPYC).", "RPBE points that settle a minimum, and its search for lower states, in the DFT code, 3 runs (81 atoms): 48 to 88 s each on one H100.", "RPBE points that settle a saddle, and its search for lower states, in the DFT code, 3 runs (81 atoms): 57 to 140 s each on one H100."]}